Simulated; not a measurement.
{"material": "amorphous Sn₆₅Ge₂₈In₇ oxide", "family": "amorphous oxide semiconductors", "design": {"base": "Sn", "second": "In", "second_percent": 7, "third": "Ge", "third_percent": 28, "fourth": null, "fourth_percent": 0}, "nominal_atomic_percent": {"Ge": 9.44, "In": 2.36, "O": 66.27, "Sn": 21.92}, "method": "One cell of this glass, which learned potentials quenched from the melt and DFT then relaxed. One cell's values scatter about the glass's. Springs kept the hot anions from pairing. So fast a quench leaves more disorder than a real glass has, and the composition may really crystallise or unmix. VASP then calculated the cells in r²SCAN+rVV10 at one k-point, without spin. A cell counts as relaxed if no force is over 0.15 eV/Å. A learned potential proposes how the ions follow a strain or a field, and directions in which it slides are pinned. That can leave one cell's modulus a fifth too high. The moduli are Voigt's averages, an upper bound. Neighbours are counted within 1.32 times the cation's usual distance to its three nearest anions, and their means are over the cations. The mean bond length averages each kind of bond's median. The formation energy is from the elements' crystals and molecules, whose runs had their own cutoff and k-meshes, with no correction. The electrons' responses are plain r²SCAN's. The spectrum is of independent electrons on a finer mesh, with the empty bands raised by HSE06's shift. Tauc's line is fitted where α is 30,000 to 200,000 per cm, and no gap is given where it ends well below the cells' lowest transitions. The index is at 633 nm, from ε∞ in a finite field, with that spectrum's dispersion.", "check_against_measurements": {"summary": "Against measurements on dense films and bulk glasses of oxides and oxynitrides, this method's mean error, and its root-mean-square error in a change, were: density 1% low and 5% (45 cases); Young's modulus 18% low and 21% (29 cases); index 1% high and 3% (34 cases); dielectric constant κ 3% low and 37% (76 cases); Tauc gap 13% low and 23% (31 cases, and 1 with no value). Over amorphous materials of all sorts, they were 1% high and 2% for 50 bond lengths, and 1% high and 13% for 53 coordination numbers. No formation energy or thermal conductivity was compared.", "properties": {"density": {"bar": "met", "least_change_taken_as_resolved": "12%"}, "Young's modulus": {"bar": "missed, with an error in a change of 21% (23% among films), against a bar of 11% and 64% for predicting no change", "least_change_taken_as_resolved": "26%"}, "refractive index": {"bar": "missed, with an error in a change of 4.1% among films, against a bar of 3.5% and 19% for predicting no change", "least_change_taken_as_resolved": "7%"}, "dielectric constant κ": {"bar": "missed, with an error in a change of 37% (45% among films), against a bar of 15% and 90% for predicting no change", "least_change_taken_as_resolved": "57%"}, "mean bond length": {"bar": "missed, with an error in a change of 2.7% among films, against a bar of 2% and 22% for predicting no change", "least_change_taken_as_resolved": "4%"}, "mean coordination number": {"bar": "missed, with an error in a change of 13% (15% among films), against a bar of 10% and 69% for predicting no change", "least_change_taken_as_resolved": "17%"}}}, "atoms_in_the_cell": {"Ge": 10, "In": 2, "O": 67, "Sn": 22}, "density_g_per_cm3": 5.95, "youngs_modulus_gpa": 111.894, "mean_coordination": 5.5, "mean_bond_length_angstrom": 2.009, "formation_energy_ev_per_atom": -1.705, "bulk_modulus_gpa": 97.808, "shear_modulus_gpa": 42.73, "failures": [], "structure_from_the_learned_potential": {"cubic_cell_side_angstrom": 10.908, "positions_angstrom": {"Ge": [[1.108, 7.221, 7.946], [4.65, 4.813, 2.341], [2.779, 2.718, 4.384], [2.171, 1.238, 10.066], [10.565, 1.973, 0.466], [7.569, 10.543, 5.194], [6.682, 4.201, 7.645], [8.853, 6.623, 3.526], [4.912, 0.395, 4.274], [1.286, 9.974, 1.52]], "In": [[10.291, 5.05, 0.629], [4.203, 9.346, 6.576]], "O": [[3.597, 4.184, 3.644], [7.139, 7.631, 7.899], [5.226, 9.273, 2.316], [5.137, 10.087, 10.454], [0.312, 9.026, 0.42], [2.971, 4.712, 9.415], [6.122, 5.179, 6.283], [0.672, 2.332, 9.872], [3.725, 9.92, 4.436], [8.482, 6.468, 5.269], [0.383, 9.52, 5.398], [4.412, 8.358, 8.293], [6.103, 5.033, 9.207], [0.485, 5.269, 9.753], [0.125, 10.534, 2.7], [7.26, 7.178, 3.16], [1.17, 0.823, 0.668], [2.9, 0.128, 6.682], [5.804, 10.573, 5.75], [2.725, 3.482, 6.054], [8.792, 10.29, 3.896], [9.432, 0.564, 0.601], [10.401, 9.813, 8.492], [7.86, 8.884, 5.929], [5.047, 7.82, 5.257], [9.143, 3.926, 5.322], [0.257, 1.053, 6.548], [7.598, 2.698, 7.437], [6.673, 0.596, 3.784], [2.165, 10.547, 9.245], [1.984, 8.673, 2.744], [3.772, 1.758, 10.732], [3.584, 7.462, 0.379], [10.039, 7.77, 3.045], [3.886, 4.587, 0.769], [1.91, 8.506, 7.067], [5.012, 3.319, 7.931], [9.296, 3.118, 10.725], [10.292, 7.194, 7.488], [10.639, 3.706, 7.32], [8.487, 0.342, 6.545], [1.052, 5.893, 1.469], [4.37, 1.894, 5.144], [8.211, 5.404, 0.292], [6.21, 7.364, 10.703], [2.929, 10.04, 0.794], [8.068, 9.36, 1.286], [0.123, 3.122, 1.74], [1.968, 1.273, 3.929], [7.996, 10.364, 9.309], [6.381, 2.677, 10.265], [1.105, 3.784, 4.172], [9.804, 1.724, 4.484], [2.539, 2.233, 8.463], [1.766, 7.567, 9.513], [5.217, 0.576, 8.162], [8.981, 7.908, 9.677], [0.155, 6.164, 5.096], [9.287, 5.11, 2.718], [1.674, 5.645, 7.281], [8.296, 5.232, 8.007], [8.446, 2.417, 2.365], [6.606, 0.761, 0.921], [2.529, 7.007, 4.559], [4.298, 1.195, 2.785], [6.196, 4.06, 2.164], [4.806, 6.546, 2.614]], "Sn": [[6.676, 7.061, 6.011], [9.454, 9.57, 10.684], [0.718, 7.965, 4.163], [1.98, 5.228, 5.282], [6.55, 8.009, 1.536], [4.621, 0.169, 1.202], [4.62, 3.698, 9.936], [10.062, 3.436, 3.51], [8.117, 0.36, 2.276], [7.572, 3.472, 0.848], [9.339, 2.2, 6.515], [9.72, 5.444, 6.569], [8.672, 9.024, 7.806], [6.423, 0.608, 9.687], [3.497, 8.884, 9.918], [1.298, 3.888, 8.545], [3.908, 8.138, 3.471], [1.131, 10.353, 7.423], [0.31, 0.372, 4.502], [4.011, 1.783, 7.143], [7.534, 6.456, 9.565], [2.285, 6.04, 10.878]]}}, "structure_relaxed_by_dft": {"cubic_cell_side_angstrom": 10.899, "positions_angstrom": {"Ge": [[1.115, 7.225, 7.934], [4.644, 4.806, 2.353], [2.765, 2.694, 4.378], [2.172, 1.239, 10.05], [10.562, 1.978, 0.458], [7.565, 10.53, 5.192], [6.677, 4.198, 7.646], [8.838, 6.618, 3.526], [4.906, 0.388, 4.264], [1.285, 9.974, 1.509]], "In": [[10.284, 5.059, 0.633], [4.197, 9.334, 6.572]], "O": [[3.58, 4.18, 3.65], [7.132, 7.631, 7.891], [5.216, 9.271, 2.313], [5.144, 10.084, 10.442], [0.314, 9.015, 0.41], [2.976, 4.716, 9.404], [6.124, 5.174, 6.276], [0.666, 2.336, 9.852], [3.712, 9.91, 4.428], [8.472, 6.451, 5.266], [0.372, 9.491, 5.394], [4.419, 8.342, 8.29], [6.092, 5.032, 9.215], [0.486, 5.263, 9.752], [0.11, 10.541, 2.675], [7.243, 7.18, 3.16], [1.176, 0.825, 0.661], [2.906, 0.135, 6.677], [5.799, 10.561, 5.754], [2.714, 3.468, 6.057], [8.82, 10.31, 3.906], [9.421, 0.57, 0.58], [10.405, 9.801, 8.486], [7.869, 8.869, 5.909], [5.036, 7.805, 5.248], [9.125, 3.923, 5.324], [0.246, 1.044, 6.55], [7.606, 2.691, 7.461], [6.668, 0.567, 3.766], [2.167, 10.533, 9.236], [1.974, 8.666, 2.737], [3.771, 1.767, 10.731], [3.599, 7.448, 0.388], [10.017, 7.778, 3.043], [3.887, 4.578, 0.775], [1.928, 8.507, 7.05], [5.011, 3.319, 7.924], [9.285, 3.134, 10.72], [10.286, 7.205, 7.461], [10.634, 3.703, 7.322], [8.474, 0.342, 6.551], [1.059, 5.902, 1.483], [4.366, 1.889, 5.133], [8.192, 5.424, 0.31], [6.201, 7.392, 10.676], [2.937, 10.03, 0.796], [8.067, 9.351, 1.289], [0.126, 3.118, 1.744], [1.944, 1.242, 3.951], [7.993, 10.345, 9.291], [6.375, 2.677, 10.276], [1.09, 3.767, 4.172], [9.782, 1.731, 4.491], [2.547, 2.232, 8.458], [1.776, 7.561, 9.506], [5.217, 0.586, 8.162], [8.988, 7.888, 9.678], [0.153, 6.14, 5.079], [9.279, 5.108, 2.715], [1.664, 5.641, 7.264], [8.291, 5.235, 8.008], [8.437, 2.416, 2.37], [6.609, 0.755, 0.922], [2.528, 6.988, 4.554], [4.281, 1.206, 2.777], [6.2, 4.068, 2.182], [4.793, 6.545, 2.613]], "Sn": [[6.67, 7.058, 5.999], [9.45, 9.562, 10.67], [0.714, 7.942, 4.153], [1.979, 5.208, 5.267], [6.538, 8.006, 1.531], [4.619, 0.182, 1.194], [4.617, 3.696, 9.933], [10.044, 3.432, 3.508], [8.123, 0.358, 2.269], [7.567, 3.483, 0.856], [9.336, 2.198, 6.519], [9.712, 5.436, 6.568], [8.683, 9.004, 7.793], [6.431, 0.611, 9.678], [3.511, 8.874, 9.919], [1.307, 3.89, 8.539], [3.897, 8.135, 3.464], [1.141, 10.35, 7.414], [0.263, 0.347, 4.493], [4.011, 1.787, 7.13], [7.525, 6.456, 9.558], [2.286, 6.04, 10.875]]}}, "run_times": ["melt and quench on the learned potential PET-MAD-S 1.6 (with VASP's single points, to correct its pressure), 6 runs (98 to 103 atoms): 1,666 to 6,916 s each on 16 vCPUs (AMD EPYC, Intel Xeon).", "r²SCAN+rVV10 relaxation in VASP, 6 runs (98 to 103 atoms): 877 to 2,660 s each on 16 vCPUs (AMD EPYC, Intel Xeon).", "r²SCAN response to a field in VASP, 4 runs (98 to 103 atoms): 1,638 to 4,787 s each on 16 vCPUs (AMD EPYC).", "r²SCAN response to a field in VASP (again, by damped steps, as the Born charges had missed their sum rule) (101 atoms): 3,635 s on 16 vCPUs (Intel Xeon).", "r²SCAN+rVV10 force constants in VASP, 4 runs (98 to 103 atoms): 1,815 to 2,159 s each on 16 vCPUs (AMD EPYC, Intel Xeon).", "r²SCAN+rVV10 elastic constants in VASP, 6 runs (98 to 103 atoms): 2,669 to 3,575 s each on 16 vCPUs (AMD EPYC, Intel Xeon).", "HSE06 levels in VASP, 4 runs (98 to 103 atoms): 239 to 421 s each on 16 vCPUs (AMD EPYC).", "r²SCAN optical spectrum in VASP, 4 runs (98 to 103 atoms): 1,114 to 2,347 s each on 16 vCPUs (AMD EPYC, Intel Xeon)."]}